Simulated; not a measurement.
{"formula": "Sr3Y2UN6", "space_group": "C2/m", "property": "effective masses", "method": {"name": "r²SCAN without spin–orbit coupling or phonons, as the bare bands' conductivity masses, averaged over each edge's carriers at 300 K", "program": "The DFT code and BoltzTraP2 26.3.1"}, "notes": ["A carrier's mass is the harmonic mean over directions.", "The distance to the next band is the least at one k-point, among the states within 0.1 eV of the edge.", "In reality an actinide's 5f bands are much changed by spin–orbit coupling and by correlation, which are left out, so the figures for any edge that is made of them are only a rough guide.", "Coordinates of k are in the reciprocal axes of the conventional cell.", "The remaining notes are on the crystal's structure and ground state.", "In our tests against measurement, r²SCAN bound U₂N₃ too strongly, by 0.12 to 0.15 eV per atom, though it had UN's formation energy right.", "The gap in r²SCAN is typically 20 to 30% too narrow, by our tests.", "With spin–orbit coupling a gap in r²SCAN is usually too narrow, so it needn't be nearer the real one than the gap without."], "caution": "Some of these results are doubtful; see the notes after them.", "values": {"electron_mass_mₑ": 3.2, "electron_masses_by_direction_mₑ": {"at 8° from the normal to the ab plane": 2.8, "along b": 3.2, "at 8° from a": 3.5}, "electron_density_of_states_mass_mₑ": 4.7, "effective_density_of_conduction_states_at_300_K_per_cm3": 2.5e+20, "conduction_bottom_at": "near k = (0.65, 0, −0.32)", "distance_to_the_next_conduction_band_eV": 0.05, "hole_mass_mₑ": 3.8, "hole_masses_by_direction_mₑ": {"at 16° from a": 2.9, "along b": 4.0, "at 16° from the normal to the ab plane": 4.9}, "hole_density_of_states_mass_mₑ": 12, "effective_density_of_valence_states_at_300_K_per_cm3": 1e+21, "valence_top_at": "near k = (0.13, 1, 0.35)", "distance_to_the_next_valence_band_eV": 0.0}, "structure": {"cell": {"a": 6.121, "b": 10.597, "c": 6.323, "beta": 108.84}, "sites": [["Sr", "2a", 0, 0, 0], ["Sr", "4g", 0, 0.3318, 0], ["Y", "4h", 0, 0.1665, 0.5], ["U", "2d", 0, 0.5, 0.5], ["N", "4i", 0.2612, 0, 0.7046], ["N", "8j", 0.2224, 0.346, 0.7055]], "relaxed_in": "r²SCAN", "starting_structure": "a calculated one from the Alexandria database"}, "ground_state": {"method": "r²SCAN", "program": "dft", "energy_above_hull_meV_per_atom": 0, "magnetic_order": "none"}, "notes_on_the_results": {"notes": ["The valence band comes within 0.02 eV of its top at a point near k = (0, 0.37, 0) too.", "HSE06 puts the conduction bottom at zone-boundary point k = (0, 1, 0), so the electrons' masses may differ from these."], "on_the_method": {"known_error": "We have no test on bands as narrow as its electrons' and holes', whose masses depend strongly on the functional, and whose real carriers often hop as small polarons."}}, "run_times": {"this_property": ["r²SCAN single point with band energies, 5 runs (12 atoms, 60 k-points): from 10 s (bands at 84 k-points) to 17 s (bands at 291 k-points) on 16 vCPUs (AMD EPYC), summing to 60 s.", "r²SCAN single point with band energies (12 atoms, 60 k-points, bands at 2 k-points): 12 s on 4 vCPUs (AMD EPYC).", "BoltzTraP2, band interpolation and Boltzmann transport (12 atoms, 8 bands, 598 irreducible k-points): 7 s on 4 vCPUs (Intel Xeon).", "Together these used 17 vCPU-minutes."]}}